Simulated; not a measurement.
{"formula": "Cs3Rb2UO6", "space_group": "C2/m", "property": "relaxed structure and formation energy", "method": {"name": "r²SCAN", "program": "dft", "known_error": "On compounds of Pa to Cm in our tests, with or without rVV10, it missed over 50 measured formation enthalpies by 0.07 to 0.08 eV per atom and 147 volumes by 2.2% on average. Its competing phases and elements may have used any of our builds. Put on one zero, their energies agreed within 0.13 meV per atom in nine of ten, but about one magnetic run in fifty ended in another state."}, "notes": ["A learned potential took the relaxation's first steps, and DFT finished it. No distortion of lower symmetry was looked for, except any that an order of spins or orbitals brings, so the crystal may be unstable against one.", "The values with spin–orbit coupling rest on a further run, with no atom moved and the spins started along c. All the others leave it out. With Pa to Cm we haven't tested the coupling's effect on the formation energy against measurement, and it can differ much between functionals and between programs.", "The hull is built from a list of measured and predicted phases of these elements, in the same method. Most of those were relaxed by a learned potential and then loosely by DFT, which in a few left the potential's cell as it was.", "In our tests the cohesive energies of Th to Cm missed by up to 1 eV per atom.", "The states at the Fermi level are averaged over about 0.1 eV.", "A label such as Cs1 counts that element's sites, in the structure's order.", "The formation energy is relative to bcc Cs, bcc Rb, α-U and O₂ molecules.", "Our list of phases has no other structure of this formula, so none was compared.", "Uranium has no stable isotope, so this crystal is radioactive.", "Without a U, r²SCAN can turn an insulating oxide or halide with moments into a metal.", "r²SCAN can give a metal moments that are too large, or that the real one lacks, and can choose the wrong order."], "caution": "Some of these results are doubtful; see the notes after them.", "structure": {"cell": {"a": 6.865, "b": 11.811, "c": 6.998, "beta": 108.42}, "sites": [["Cs", "2a", 0, 0, 0], ["Cs", "4g", 0, 0.3286, 0], ["Rb", "4h", 0, 0.1658, 0.5], ["U", "2d", 0, 0.5, 0.5], ["O", "4i", 0.3226, 0, 0.693], ["O", "8j", 0.1834, 0.3791, 0.6839]], "relaxed_in": "r²SCAN", "before_relaxation": {"source": "a calculated one from the Alexandria database", "space_group": "C2/m", "cell": {"a": 6.984, "b": 12.069, "c": 7.002, "beta": 108.94}, "sites": [["Cs", "2a", 0, 0, 0], ["Cs", "4g", 0, 0.3319, 0], ["Rb", "4h", 0, 0.1663, 0.5], ["U", "2d", 0, 0.5, 0.5], ["O", "4i", 0.3199, 0, 0.6883], ["O", "8j", 0.183, 0.3785, 0.6821]]}}, "values": {"formation_energy_eV_per_atom": -2.153, "energy_above_hull_meV_per_atom": 47, "cohesive_energy_eV_per_atom": 4.32, "band_gap_eV": 0.0, "states_at_fermi_level_per_eV_per_atom": 0.24, "unenhanced_sommerfeld_coefficient_mJ_per_K2_per_mol_of_atoms": 0.57, "density_g_per_cm3": 5.57, "volume_Å3_per_atom": 22.43, "magnetic_order": "ferromagnetic", "kind_of_order_is_decided_in_this_method": false, "net_moment_μB_per_formula_unit": 1.0, "formation_energy_with_spin_orbit_eV_per_atom": -2.197, "band_gap_with_spin_orbit_eV": 0.0, "states_at_fermi_level_with_spin_orbit_per_eV_per_atom": 0.36, "dimensions_of_bonding": 3, "is_polar": false, "nearest_neighbours_Å": {"U–O": 2.06, "Rb–O": 2.9, "Cs–O": 2.92}, "neighbours": {"Cs1": "6 O (4 at 2.94 and 2 at 3.54 Å)", "Cs2": "6 O (2 at 2.92, 2 at 2.93 and 2 at 3.55 Å)", "Rb": "6 O (2 at 2.90, 2 at 2.93 and 2 at 2.95 Å)", "U": "6 O (4 at 2.06 and 2 at 2.08 Å) [UO₆ octahedron]", "O1": "1 U at 2.08 Å, 3 Cs (2 at 2.92 and 1 at 3.54 Å) and 2 Rb at 2.95 Å", "O2": "1 U at 2.06 Å, 2 Rb at 2.90 and 2.93 Å and 3 Cs (1 at 2.93, 1 at 2.94 and 1 at 3.55 Å)"}, "shortest_distances_of_other_pairs_Å": {"Cs–Cs": 3.88, "Rb–Rb": 3.92, "Rb–U": 3.95, "Cs–Rb": 3.99}, "lowest_mixture_of_other_formulas": [{"formula": "Cs4UO5", "space_group": "I4/m", "share_of_atoms": 0.417, "formation_energy_eV_per_atom": -2.414, "structure_is_from": "our own calculations"}, {"formula": "Rb4UO5", "space_group": "P-1", "share_of_atoms": 0.417, "formation_energy_eV_per_atom": -2.408, "structure_is_by_analogy": true}, {"formula": "Cs2O2", "space_group": "Immm", "share_of_atoms": 0.167, "formation_energy_eV_per_atom": -1.144, "structure_is_from": "the Materials Project"}], "energy_above_that_mixture_meV_per_atom": 47}, "notes_on_the_results": {"notes": ["The magnetic order is undecided, since a rougher run with opposed spins, which are slight within the atomic spheres, ended near or below parallel spins and wasn't followed up.", "Any gap is under 0.05 eV. Its Fermi level lies about 0.2 eV below a gap of about 2.2 eV, with 1 hole between them for every 12 atoms."]}, "run_times": {"relaxation_and_ground_state": ["The learned potential PET-OMat, first guess at the structure, which DFT may not use (12 atoms): 9 s on 4 vCPUs (Intel Xeon).", "r²SCAN single point, 2 runs (12 atoms): 11 s (96 k-points, light settings) and 13 s (32 k-points, spin-polarised) on 4 vCPUs (Intel Xeon).", "r²SCAN single point, 13 runs: from 7 s (12 atoms, 96 k-points, spin-polarised, light settings) to 44 s (12 atoms, 336 k-points, spin-polarised) on 16 vCPUs (Intel Xeon), summing to 4.1 min.", "r²SCAN relaxation, 2 runs (12 atoms, 160 k-points, 7 steps): 61 s and 2.3 min (spin-polarised) on 16 vCPUs.", "r²SCAN single point with band energies, 2 runs (12 atoms, 336 k-points, spin-polarised): 40 s (bands at 33 k-points) and 53 s (bands at 245 k-points) on 16 vCPUs (Intel Xeon).", "r²SCAN single point with density of states (12 atoms, 84 k-points, 672-point k-mesh for the density of states, spin-polarised): 42 s on 16 vCPUs (Intel Xeon).", "r²SCAN+SOC single point with density of states (12 atoms, 84 k-points, 672-point k-mesh for the density of states): 6.7 min on 16 vCPUs (Intel Xeon).", "Together these used 4.4 vCPU-hours."]}}